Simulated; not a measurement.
{"material": "amorphous Zn₀.₇Sc₀.₃O₀.₇N₀.₃ on 4H-SiC", "family": "amorphous insulators on GaN and silicon carbide", "design": {"channel": "4H-SiC", "host": "Zn", "guest": "Sc", "share": 0.3, "nitrogen": 0.3}, "what": "one periodic stack of amorphous Zn₀.₇Sc₀.₃O₀.₇N₀.₃ and 4H-SiC(0001), with two interfaces", "formula": "Sc19Zn44C120H24N23O50Si120", "method": "Quenched from the melt with the learned potential PET-MAD, and partly relaxed in r²SCAN with the channel's inner planes held. The barriers use this stack's line-up, HSE06 edges for the channel, and dielectric-dependent PBE0 edges for the vibrating glass. The channel is two mirrored halves, whose backs are capped with hydrogen and face each other across a gap.", "check_against_measurements": {"summary": "Barriers for holes were compared with 18 photoemission values from three groups, mostly of simple oxides on GaN. A change of insulator within one group's values was 0.63 eV off, against 1.03 eV for predicting no change, but among the metal oxides alone it was hardly better than predicting no change. Barriers for electrons failed the same check (1.6 eV off, no better than no change), and oxynitrides, the interface's own dipole and the other properties are unchecked.", "properties": {"barrier for holes": {"bar": "missed, with an error in a change of 0.63 eV, where 0.5 was allowed and predicting no change gives 1.03", "least_change_taken_as_resolved": "0.65 eV"}}, "failed": {"barrier for electrons": "an error in a change of 1.63 eV, against a bar of 0.50 and 1.60 for predicting no change"}}, "known_limit": "Against 12 measured cases on GaN and SiC, ten of this method's conduction edges were within about 0.8 eV, as often high as low. MgO's was about 3 eV too low, and that of an oxide of Al and Ti 1.5 eV too high. So a change in the barrier for electrons between insulators was no better than predicting none.", "caveats": ["By our own rule, a cell is partly crystallised if its cations' strongest Bragg peak is over half a perfect crystal's. Glassy ones have 0.15 to 0.4 of it, and some lie between.", "The hybrid's gaps of these glasses can miss those of real films by about 2 eV either way. Silica's is 9.9 eV against a measured 8.9 (Afanas'ev and Stesmans, 2000), and MgO's barriers on GaN are 2.3 eV for holes and 0.1 for electrons, against a measured 1.2 and 2.8 (Supardan and colleagues, 2019)."], "quench_ps": 13.8, "partly_crystallised": false, "strongest_bragg_peak_of_the_cations": 0.216, "barriers_ev": {"electrons": -1.189, "holes": 0.902}, "r2scan_gap_at_one_k_point_ev": 0.041, "largest_force_left_ev_angstrom": 0.064, "structure_from_learned_potential": {"lattice_angstrom": [[9.228, 5.328, 0.0], [-9.228, 5.328, 0.0], [0.0, 0.0, 48.821]], "sites_fractional": [["Si", 0.0012, 0.5034, 0.5591], ["Si", 0.1701, 0.8355, 0.5629], ["Si", 0.0026, 0.0017, 0.5638], ["Si", 0.168, 0.3361, 0.5599], ["Si", 0.3345, 0.6678, 0.5617], ["Si", 0.3347, 0.1672, 0.5633], ["Si", 0.4964, 0.4998, 0.5618], ["Si", 0.6677, 0.836, 0.5626], ["Si", 0.5034, 0.004, 0.5618], ["Si", 0.6663, 0.3349, 0.5601], ["Si", 0.8356, 0.6727, 0.5627], ["Si", 0.8374, 0.1702, 0.5625], ["C", 0.1691, 0.6699, 0.5481], ["C", 0.3361, 0.0021, 0.5491], ["C", 0.168, 0.1675, 0.5492], ["C", 0.3333, 0.5019, 0.5475], ["C", 0.5025, 0.8365, 0.5493], ["C", 0.499, 0.3338, 0.5485], ["C", 0.6665, 0.6691, 0.5494], ["C", 0.8348, 0.0014, 0.5496], ["C", 0.6697, 0.1686, 0.5486], ["C", 0.8328, 0.5035, 0.5482], ["C", 0.003, 0.8364, 0.5493], ["C", 0.0003, 0.3348, 0.5479], ["Si", 0.1673, 0.6677, 0.5098], ["Si", 0.3336, 0.0004, 0.5103], ["Si", 0.1669, 0.1662, 0.5103], ["Si", 0.3334, 0.5003, 0.5096], ["Si", 0.5006, 0.8339, 0.5102], ["Si", 0.4992, 0.3331, 0.51], ["Si", 0.6668, 0.6674, 0.5104], ["Si", 0.8336, 0.9999, 0.5105], ["Si", 0.667, 0.1666, 0.5099], ["Si", 0.833, 0.5011, 0.5097], ["Si", 0.0006, 0.8341, 0.5106], ["Si", 0.9998, 0.3331, 0.5095], ["C", 0.1667, 0.5, 0.497], ["C", 0.3333, 0.8333, 0.497], ["C", 0.1667, 1.0, 0.497], ["C", 0.3333, 0.3333, 0.497], ["C", 0.5, 0.6667, 0.497], ["C", 0.5, 0.1667, 0.497], ["C", 0.6667, 0.5, 0.497], ["C", 0.8333, 0.8333, 0.497], ["C", 0.6667, 1.0, 0.497], ["C", 0.8333, 0.3333, 0.497], ["C", 0.0, 0.6667, 0.497], ["C", 0.0, 0.1667, 0.497], ["Si", 0.1667, 0.5, 0.4582], ["Si", 0.3333, 0.8333, 0.4582], ["Si", 0.1667, 1.0, 0.4582], ["Si", 0.3333, 0.3333, 0.4582], ["Si", 0.5, 0.6667, 0.4582], ["Si", 0.5, 0.1667, 0.4582], ["Si", 0.6667, 0.5, 0.4582], ["Si", 0.8333, 0.8333, 0.4582], ["Si", 0.6667, 1.0, 0.4582], ["Si", 0.8333, 0.3333, 0.4582], ["Si", 0.0, 0.6667, 0.4582], ["Si", 0.0, 0.1667, 0.4582], ["C", 0.1667, 0.6667, 0.4453], ["C", 0.3333, 0.0, 0.4453], ["C", 0.1667, 0.1667, 0.4453], ["C", 0.3333, 0.5, 0.4453], ["C", 0.5, 0.8333, 0.4453], ["C", 0.5, 0.3333, 0.4453], ["C", 0.6667, 0.6667, 0.4453], ["C", 0.8333, 0.0, 0.4453], ["C", 0.6667, 0.1667, 0.4453], ["C", 0.8333, 0.5, 0.4453], ["C", 0.0, 0.8333, 0.4453], ["C", 0.0, 0.3333, 0.4453], ["Si", 0.1667, 0.6667, 0.4066], ["Si", 0.3333, 0.0, 0.4066], ["Si", 0.1667, 0.1667, 0.4066], ["Si", 0.3333, 0.5, 0.4066], ["Si", 0.5, 0.8333, 0.4066], ["Si", 0.5, 0.3333, 0.4066], ["Si", 0.6667, 0.6667, 0.4066], ["Si", 0.8333, 0.0, 0.4066], ["Si", 0.6667, 0.1667, 0.4066], ["Si", 0.8333, 0.5, 0.4066], ["Si", 0.0, 0.8333, 0.4066], ["Si", 0.0, 0.3333, 0.4066], ["C", 1.0, 0.5, 0.3938], ["C", 0.1667, 0.8333, 0.3938], ["C", 0.0, 0.0, 0.3938], ["C", 0.1667, 0.3333, 0.3938], ["C", 0.3333, 0.6667, 0.3938], ["C", 0.3333, 0.1667, 0.3938], ["C", 0.5, 0.5, 0.3938], ["C", 0.6667, 0.8333, 0.3938], ["C", 0.5, 1.0, 0.3938], ["C", 0.6667, 0.3333, 0.3938], ["C", 0.8333, 0.6667, 0.3938], ["C", 0.8333, 0.1667, 0.3938], ["Si", 1.0, 0.5, 0.355], ["Si", 0.1667, 0.8333, 0.355], ["Si", 0.0, 0.0, 0.355], ["Si", 0.1667, 0.3333, 0.355], ["Si", 0.3333, 0.6667, 0.355], ["Si", 0.3333, 0.1667, 0.355], ["Si", 0.5, 0.5, 0.355], ["Si", 0.6667, 0.8333, 0.355], ["Si", 0.5, 1.0, 0.355], ["Si", 0.6667, 0.3333, 0.355], ["Si", 0.8333, 0.6667, 0.355], ["Si", 0.8333, 0.1667, 0.355], ["C", 0.1667, 0.6667, 0.3421], ["C", 0.3333, 0.0, 0.3421], ["C", 0.1667, 0.1667, 0.3421], ["C", 0.3333, 0.5, 0.3421], ["C", 0.5, 0.8333, 0.3421], ["C", 0.5, 0.3333, 0.3421], ["C", 0.6667, 0.6667, 0.3421], ["C", 0.8333, 0.0, 0.3421], ["C", 0.6667, 0.1667, 0.3421], ["C", 0.8333, 0.5, 0.3421], ["C", 0.0, 0.8333, 0.3421], ["C", 0.0, 0.3333, 0.3421], ["H", 0.1667, 0.6667, 0.3202], ["H", 0.3333, 0.0, 0.3202], ["H", 0.1667, 0.1667, 0.3202], ["H", 0.3333, 0.5, 0.3202], ["H", 0.5, 0.8333, 0.3202], ["H", 0.5, 0.3333, 0.3202], ["H", 0.6667, 0.6667, 0.3202], ["H", 0.8333, 0.0, 0.3202], ["H", 0.6667, 0.1667, 0.3202], ["H", 0.8333, 0.5, 0.3202], ["H", 0.0, 0.8333, 0.3202], ["H", 0.0, 0.3333, 0.3202], ["Si", 0.0018, 0.5054, 0.0006], ["Si", 0.1677, 0.8363, 0.9986], ["Si", 0.9967, 0.999, 0.9981], ["Si", 0.1605, 0.3342, 0.9974], ["Si", 0.3332, 0.6672, 0.9999], ["Si", 0.3281, 0.1688, 0.9994], ["Si", 0.5004, 0.502, 0.9995], ["Si", 0.6664, 0.8318, 0.9993], ["Si", 0.5009, 0.003, 0.9988], ["Si", 0.664, 0.3338, 0.0021], ["Si", 0.8345, 0.6673, 0.0001], ["Si", 0.8298, 0.167, 0.9989], ["C", 0.1683, 0.6704, 0.0128], ["C", 0.3325, 0.002, 0.0124], ["C", 0.1616, 0.1677, 0.0125], ["C", 0.3318, 0.4994, 0.0121], ["C", 0.5006, 0.8342, 0.0126], ["C", 0.4973, 0.3348, 0.0134], ["C", 0.6674, 0.6668, 0.0129], ["C", 0.8307, 1.0, 0.012], ["C", 0.6656, 0.1676, 0.0134], ["C", 0.8329, 0.5014, 0.0136], ["C", 0.0002, 0.8337, 0.0124], ["C", 0.9967, 0.3348, 0.0124], ["Si", 0.1673, 0.6677, 0.0514], ["Si", 0.3329, 0.0001, 0.0509], ["Si", 0.1655, 0.1669, 0.0508], ["Si", 0.3328, 0.4993, 0.0509], ["Si", 0.5003, 0.8337, 0.0511], ["Si", 0.4989, 0.3335, 0.0516], ["Si", 0.6668, 0.6668, 0.0514], ["Si", 0.8331, 0.0002, 0.0508], ["Si", 0.6665, 0.1663, 0.0516], ["Si", 0.8335, 0.5004, 0.0518], ["Si", 0.0005, 0.8339, 0.051], ["Si", 0.9996, 0.3332, 0.051], ["C", 0.1667, 0.5, 0.0644], ["C", 0.3333, 0.8333, 0.0644], ["C", 0.1667, 1.0, 0.0644], ["C", 0.3333, 0.3333, 0.0644], ["C", 0.5, 0.6667, 0.0644], ["C", 0.5, 0.1667, 0.0644], ["C", 0.6667, 0.5, 0.0644], ["C", 0.8333, 0.8333, 0.0644], ["C", 0.6667, 1.0, 0.0644], ["C", 0.8333, 0.3333, 0.0644], ["C", 0.0, 0.6667, 0.0644], ["C", 0.0, 0.1667, 0.0644], ["Si", 0.1667, 0.5, 0.1031], ["Si", 0.3333, 0.8333, 0.1031], ["Si", 0.1667, 1.0, 0.1031], ["Si", 0.3333, 0.3333, 0.1031], ["Si", 0.5, 0.6667, 0.1031], ["Si", 0.5, 0.1667, 0.1031], ["Si", 0.6667, 0.5, 0.1031], ["Si", 0.8333, 0.8333, 0.1031], ["Si", 0.6667, 1.0, 0.1031], ["Si", 0.8333, 0.3333, 0.1031], ["Si", 0.0, 0.6667, 0.1031], ["Si", 0.0, 0.1667, 0.1031], ["C", 0.1667, 0.6667, 0.1161], ["C", 0.3333, 0.0, 0.1161], ["C", 0.1667, 0.1667, 0.1161], ["C", 0.3333, 0.5, 0.1161], ["C", 0.5, 0.8333, 0.1161], ["C", 0.5, 0.3333, 0.1161], ["C", 0.6667, 0.6667, 0.1161], ["C", 0.8333, 0.0, 0.1161], ["C", 0.6667, 0.1667, 0.1161], ["C", 0.8333, 0.5, 0.1161], ["C", 0.0, 0.8333, 0.1161], ["C", 0.0, 0.3333, 0.1161], ["Si", 0.1667, 0.6667, 0.1547], ["Si", 0.3333, 0.0, 0.1547], ["Si", 0.1667, 0.1667, 0.1547], ["Si", 0.3333, 0.5, 0.1547], ["Si", 0.5, 0.8333, 0.1547], ["Si", 0.5, 0.3333, 0.1547], ["Si", 0.6667, 0.6667, 0.1547], ["Si", 0.8333, 0.0, 0.1547], ["Si", 0.6667, 0.1667, 0.1547], ["Si", 0.8333, 0.5, 0.1547], ["Si", 0.0, 0.8333, 0.1547], ["Si", 0.0, 0.3333, 0.1547], ["C", 1.0, 0.5, 0.1675], ["C", 0.1667, 0.8333, 0.1675], ["C", 0.0, 0.0, 0.1675], ["C", 0.1667, 0.3333, 0.1675], ["C", 0.3333, 0.6667, 0.1675], ["C", 0.3333, 0.1667, 0.1675], ["C", 0.5, 0.5, 0.1675], ["C", 0.6667, 0.8333, 0.1675], ["C", 0.5, 1.0, 0.1675], ["C", 0.6667, 0.3333, 0.1675], ["C", 0.8333, 0.6667, 0.1675], ["C", 0.8333, 0.1667, 0.1675], ["Si", 1.0, 0.5, 0.2063], ["Si", 0.1667, 0.8333, 0.2063], ["Si", 0.0, 0.0, 0.2063], ["Si", 0.1667, 0.3333, 0.2063], ["Si", 0.3333, 0.6667, 0.2063], ["Si", 0.3333, 0.1667, 0.2063], ["Si", 0.5, 0.5, 0.2063], ["Si", 0.6667, 0.8333, 0.2063], ["Si", 0.5, 1.0, 0.2063], ["Si", 0.6667, 0.3333, 0.2063], ["Si", 0.8333, 0.6667, 0.2063], ["Si", 0.8333, 0.1667, 0.2063], ["C", 0.1667, 0.6667, 0.2192], ["C", 0.3333, 0.0, 0.2192], ["C", 0.1667, 0.1667, 0.2192], ["C", 0.3333, 0.5, 0.2192], ["C", 0.5, 0.8333, 0.2192], ["C", 0.5, 0.3333, 0.2192], ["C", 0.6667, 0.6667, 0.2192], ["C", 0.8333, 0.0, 0.2192], ["C", 0.6667, 0.1667, 0.2192], ["C", 0.8333, 0.5, 0.2192], ["C", 0.0, 0.8333, 0.2192], ["C", 0.0, 0.3333, 0.2192], ["H", 0.1667, 0.6667, 0.2411], ["H", 0.3333, 0.0, 0.2411], ["H", 0.1667, 0.1667, 0.2411], ["H", 0.3333, 0.5, 0.2411], ["H", 0.5, 0.8333, 0.2411], ["H", 0.5, 0.3333, 0.2411], ["H", 0.6667, 0.6667, 0.2411], ["H", 0.8333, 0.0, 0.2411], ["H", 0.6667, 0.1667, 0.2411], ["H", 0.8333, 0.5, 0.2411], ["H", 0.0, 0.8333, 0.2411], ["H", 0.0, 0.3333, 0.2411], ["Zn", 0.9089, 0.7395, 0.8776], ["N", 0.1497, 0.3367, 0.9627], ["O", 0.9484, 0.0365, 0.6572], ["Zn", 0.8391, 0.3696, 0.9508], ["Zn", 0.4953, 0.3357, 0.6148], ["N", 0.0019, 0.003, 0.5991], ["O", 0.945, 0.6257, 0.907], ["Sc", 0.6879, 0.1902, 0.6217], ["N", 0.0599, 0.4862, 0.805], ["Zn", 0.5702, 0.0258, 0.7828], ["O", 0.7507, 0.3271, 0.8552], ["Zn", 0.8218, 0.9752, 0.7763], ["Sc", 0.5351, 0.5409, 0.8805], ["O", 0.5578, 0.9024, 0.9126], ["O", 0.7111, 0.0541, 0.6487], ["N", 0.8423, 0.1747, 0.5979], ["Sc", 0.4294, 0.4834, 0.7371], ["O", 0.7442, 0.8388, 0.806], ["O", 0.6422, 0.9265, 0.7585], ["Zn", 0.1043, 0.2656, 0.7416], ["N", 0.1799, 0.8374, 0.5981], ["Zn", 0.0995, 0.3428, 0.8109], ["Zn", 0.999, 0.3466, 0.6145], ["Zn", 0.3702, 0.7252, 0.6765], ["O", 0.6676, 0.8393, 0.5979], ["O", 0.3677, 0.2845, 0.7512], ["Zn", 0.4958, 0.8303, 0.9498], ["N", 0.4825, 0.4944, 0.5965], ["Sc", 0.6735, 0.3664, 0.6708], ["Zn", 0.4521, 0.7351, 0.8925], ["O", 0.6088, 0.4792, 0.6461], ["O", 0.8264, 0.397, 0.6412], ["Zn", 0.5967, 0.8363, 0.8296], ["N", 0.506, 0.0041, 0.9644], ["O", 0.8035, 0.799, 0.9065], ["O", 0.5145, 0.0136, 0.5964], ["Sc", 0.7031, 0.6811, 0.9404], ["Zn", 0.9805, 0.2582, 0.9339], ["Sc", 0.7082, 0.2513, 0.7253], ["Zn", 0.6646, 0.7917, 0.7284], ["Sc", 0.508, 0.3295, 0.9444], ["O", 0.8376, 0.6663, 0.9662], ["O", 0.8192, 0.5595, 0.6911], ["N", 0.1608, 0.9173, 0.8032], ["Zn", 0.4875, 0.8142, 0.6188], ["Sc", 0.4807, 0.9138, 0.7322], ["N", 0.0382, 0.7854, 0.6569], ["Zn", 0.2236, 0.3455, 0.8951], ["Zn", 0.19, 0.8734, 0.6835], ["O", 0.2336, 0.3041, 0.648], ["Sc", 0.8352, 0.1073, 0.6848], ["N", 0.1671, 0.604, 0.6911], ["N", 0.337, 0.1622, 0.5987], ["O", 0.1207, 0.4931, 0.6411], ["N", 0.3281, 0.176, 0.9648], ["Zn", 0.4121, 0.2076, 0.888], ["Zn", 0.1394, 0.1494, 0.6756], ["Zn", 0.1558, 0.1609, 0.9482], ["Sc", 0.179, 0.4216, 0.6784], ["Zn", 0.0059, 0.8043, 0.8311], ["N", 0.0109, 0.086, 0.7616], ["O", 0.05, 0.2453, 0.7011], ["O", 0.8199, 0.1722, 0.9656], ["Zn", 0.3631, 0.2848, 0.8282], ["N", 0.3356, 0.6639, 0.5962], ["Zn", 0.1395, 0.8231, 0.7684], ["N", 0.5263, 0.9751, 0.821], ["Zn", 0.2062, 0.5895, 0.7797], ["N", 0.079, 0.1743, 0.911], ["O", 0.9913, 0.9934, 0.9653], ["Zn", 0.1237, 0.0709, 0.7909], ["Zn", 0.4877, 0.5062, 0.6694], ["O", 0.524, 0.1755, 0.6476], ["Sc", 0.8391, 0.0075, 0.6208], ["O", 0.7161, 0.5569, 0.8644], ["O", 0.6249, 0.4884, 0.9154], ["Zn", 0.9163, 0.8456, 0.675], ["Zn", 0.0149, 0.6853, 0.9434], ["Sc", 0.8208, 0.6, 0.7307], ["O", 0.3653, 0.9573, 0.7032], ["O", 0.1647, 0.3393, 0.5938], ["O", 0.391, 0.8697, 0.6482], ["O", 0.3365, 0.6667, 0.9664], ["O", 0.2813, 0.7617, 0.7578], ["O", 0.8341, 0.903, 0.7048], ["Zn", 0.726, 0.6809, 0.7837], ["Zn", 0.656, 0.6413, 0.6131], ["O", 0.0024, 0.7811, 0.7406], ["Zn", 0.3372, 0.9427, 0.815], ["O", 0.4514, 0.6437, 0.6498], ["O", 0.3605, 0.4373, 0.6986], ["O", 0.8269, 0.3039, 0.6903], ["O", 0.6631, 0.3385, 0.9685], ["Sc", 0.6325, 0.1003, 0.9287], ["N", 0.8243, 0.2906, 0.9155], ["N", 0.3667, 0.5377, 0.9067], ["Zn", 0.8337, 0.5133, 0.6115], ["O", 0.5134, 0.508, 0.9656], ["O", 0.3782, 0.3313, 0.8675], ["O", 0.8189, 0.4306, 0.7498], ["O", 0.6658, 0.3324, 0.594], ["O", 0.8445, 0.6107, 0.8023], ["Zn", 0.0133, 0.8363, 0.6168], ["O", 0.5625, 0.2883, 0.7063], ["Sc", 0.3775, 0.144, 0.7233], ["O", 0.6509, 0.0459, 0.7068], ["O", 0.9982, 0.5044, 0.5927], ["O", 0.5282, 0.7011, 0.8586], ["N", 0.5329, 0.2938, 0.8146], ["O", 0.1753, 0.05, 0.7041], ["O", 0.1696, 0.8379, 0.9646], ["O", 0.239, 0.4712, 0.7505], ["Zn", 0.1705, 0.6646, 0.613], ["Sc", 0.3223, 0.4987, 0.6193], ["Zn", 0.3423, 0.0149, 0.9482], ["Zn", 0.6069, 0.1666, 0.836], ["Sc", 0.7848, 0.4323, 0.8944], ["Sc", 0.3456, 0.9979, 0.6204], ["Zn", 0.5287, 0.0295, 0.6731], ["O", 0.0025, 0.5235, 0.9673], ["N", 0.8377, 0.6789, 0.5981], ["Sc", 0.9872, 0.5625, 0.6691], ["Zn", 0.0049, 0.9638, 0.7305], ["Zn", 0.2983, 0.4996, 0.944], ["Zn", 0.2355, 0.6236, 0.7267], ["Zn", 0.171, 0.1722, 0.6142], ["Zn", 0.4926, 0.2482, 0.777], ["O", 0.1744, 0.2273, 0.8172], ["N", 0.5154, 0.113, 0.7533], ["O", 0.6606, 0.8128, 0.9656], ["Sc", 0.7233, 0.463, 0.8313], ["N", 0.6491, 0.62, 0.7474], ["Zn", 0.9145, 0.4886, 0.7838], ["O", 0.4639, 0.7315, 0.7146], ["N", 0.4732, 0.1509, 0.9167], ["Zn", 0.9362, 0.9891, 0.9068]]}, "structure_after_r2scan": {"lattice_angstrom": [[9.228, 5.328, 0.0], [-9.228, 5.328, 0.0], [0.0, 0.0, 48.821]], "sites_fractional": [["Si", 0.0005, 0.5009, 0.5592], ["Si", 0.1698, 0.8334, 0.5625], ["Si", 0.0023, 0.9992, 0.5632], ["Si", 0.1673, 0.3339, 0.5599], ["Si", 0.3345, 0.6658, 0.5615], ["Si", 0.3342, 0.1651, 0.563], ["Si", 0.4959, 0.4978, 0.5617], ["Si", 0.6667, 0.8331, 0.5623], ["Si", 0.5026, 0.0016, 0.5616], ["Si", 0.6659, 0.332, 0.5602], ["Si", 0.8343, 0.6693, 0.5626], ["Si", 0.8367, 0.1675, 0.5623], ["C", 0.1683, 0.6673, 0.5481], ["C", 0.3355, 1.0, 0.549], ["C", 0.1677, 0.1659, 0.549], ["C", 0.3327, 0.4997, 0.5476], ["C", 0.5018, 0.8345, 0.5492], ["C", 0.4991, 0.3318, 0.5486], ["C", 0.6659, 0.6667, 0.5494], ["C", 0.834, 0.9989, 0.5495], ["C", 0.6687, 0.1662, 0.5486], ["C", 0.8323, 0.5009, 0.5483], ["C", 0.0019, 0.8333, 0.5492], ["C", 0.0001, 0.333, 0.5479], ["Si", 0.1673, 0.6673, 0.5097], ["Si", 0.3336, 0.0001, 0.5102], ["Si", 0.167, 0.1661, 0.5102], ["Si", 0.3333, 0.5001, 0.5095], ["Si", 0.5005, 0.8336, 0.5101], ["Si", 0.4992, 0.3328, 0.5099], ["Si", 0.6667, 0.6669, 0.5103], ["Si", 0.8335, 0.9996, 0.5103], ["Si", 0.667, 0.1662, 0.5098], ["Si", 0.8329, 0.5007, 0.5097], ["Si", 0.0004, 0.8334, 0.5104], ["Si", 0.9997, 0.3328, 0.5095], ["C", 0.1667, 0.5, 0.497], ["C", 0.3333, 0.8333, 0.497], ["C", 0.1667, 1.0, 0.497], ["C", 0.3333, 0.3333, 0.497], ["C", 0.5, 0.6667, 0.497], ["C", 0.5, 0.1667, 0.497], ["C", 0.6667, 0.5, 0.497], ["C", 0.8333, 0.8333, 0.497], ["C", 0.6667, 1.0, 0.497], ["C", 0.8333, 0.3333, 0.497], ["C", 0.0, 0.6667, 0.497], ["C", 0.0, 0.1667, 0.497], ["Si", 0.1667, 0.5, 0.4582], ["Si", 0.3333, 0.8333, 0.4582], ["Si", 0.1667, 1.0, 0.4582], ["Si", 0.3333, 0.3333, 0.4582], ["Si", 0.5, 0.6667, 0.4582], ["Si", 0.5, 0.1667, 0.4582], ["Si", 0.6667, 0.5, 0.4582], ["Si", 0.8333, 0.8333, 0.4582], ["Si", 0.6667, 1.0, 0.4582], ["Si", 0.8333, 0.3333, 0.4582], ["Si", 0.0, 0.6667, 0.4582], ["Si", 0.0, 0.1667, 0.4582], ["C", 0.1667, 0.6667, 0.4453], ["C", 0.3333, 0.0, 0.4453], ["C", 0.1667, 0.1667, 0.4453], ["C", 0.3333, 0.5, 0.4453], ["C", 0.5, 0.8333, 0.4453], ["C", 0.5, 0.3333, 0.4453], ["C", 0.6667, 0.6667, 0.4453], ["C", 0.8333, 0.0, 0.4453], ["C", 0.6667, 0.1667, 0.4453], ["C", 0.8333, 0.5, 0.4453], ["C", 0.0, 0.8333, 0.4453], ["C", 0.0, 0.3333, 0.4453], ["Si", 0.1667, 0.6667, 0.4066], ["Si", 0.3333, 0.0, 0.4066], ["Si", 0.1667, 0.1667, 0.4066], ["Si", 0.3333, 0.5, 0.4066], ["Si", 0.5, 0.8333, 0.4066], ["Si", 0.5, 0.3333, 0.4066], ["Si", 0.6667, 0.6667, 0.4066], ["Si", 0.8333, 0.0, 0.4066], ["Si", 0.6667, 0.1667, 0.4066], ["Si", 0.8333, 0.5, 0.4066], ["Si", 0.0, 0.8333, 0.4066], ["Si", 0.0, 0.3333, 0.4066], ["C", 1.0, 0.5, 0.3938], ["C", 0.1667, 0.8333, 0.3938], ["C", 0.0, 0.0, 0.3938], ["C", 0.1667, 0.3333, 0.3938], ["C", 0.3333, 0.6667, 0.3938], ["C", 0.3333, 0.1667, 0.3938], ["C", 0.5, 0.5, 0.3938], ["C", 0.6667, 0.8333, 0.3938], ["C", 0.5, 1.0, 0.3938], ["C", 0.6667, 0.3333, 0.3938], ["C", 0.8333, 0.6667, 0.3938], ["C", 0.8333, 0.1667, 0.3938], ["Si", 1.0, 0.5, 0.355], ["Si", 0.1667, 0.8333, 0.355], ["Si", 0.0, 0.0, 0.355], ["Si", 0.1667, 0.3333, 0.355], ["Si", 0.3333, 0.6667, 0.355], ["Si", 0.3333, 0.1667, 0.355], ["Si", 0.5, 0.5, 0.355], ["Si", 0.6667, 0.8333, 0.355], ["Si", 0.5, 1.0, 0.355], ["Si", 0.6667, 0.3333, 0.355], ["Si", 0.8333, 0.6667, 0.355], ["Si", 0.8333, 0.1667, 0.355], ["C", 0.1667, 0.6667, 0.3421], ["C", 0.3333, 0.0, 0.3421], ["C", 0.1667, 0.1667, 0.3421], ["C", 0.3333, 0.5, 0.3421], ["C", 0.5, 0.8333, 0.3421], ["C", 0.5, 0.3333, 0.3421], ["C", 0.6667, 0.6667, 0.3421], ["C", 0.8333, 0.0, 0.3421], ["C", 0.6667, 0.1667, 0.3421], ["C", 0.8333, 0.5, 0.3421], ["C", 0.0, 0.8333, 0.3421], ["C", 0.0, 0.3333, 0.3421], ["H", 0.1667, 0.6667, 0.3202], ["H", 0.3333, 0.0, 0.3202], ["H", 0.1667, 0.1667, 0.3202], ["H", 0.3333, 0.5, 0.3202], ["H", 0.5, 0.8333, 0.3202], ["H", 0.5, 0.3333, 0.3202], ["H", 0.6667, 0.6667, 0.3202], ["H", 0.8333, 0.0, 0.3202], ["H", 0.6667, 0.1667, 0.3202], ["H", 0.8333, 0.5, 0.3202], ["H", 0.0, 0.8333, 0.3202], ["H", 0.0, 0.3333, 0.3202], ["Si", 0.0022, 0.5045, 0.0004], ["Si", 0.167, 0.835, 0.9986], ["Si", 0.9963, 0.9973, 0.9983], ["Si", 0.1631, 0.3331, 0.9981], ["Si", 0.3324, 0.6662, 0.9999], ["Si", 0.3305, 0.1688, 1.0], ["Si", 0.5009, 0.5011, 0.9997], ["Si", 0.666, 0.8308, 0.9993], ["Si", 0.5016, 0.0029, 0.9992], ["Si", 0.6649, 0.3331, 0.002], ["Si", 0.8344, 0.6664, 1.0], ["Si", 0.8302, 0.1652, 0.9989], ["C", 0.1679, 0.6694, 0.0127], ["C", 0.3319, 0.0006, 0.0124], ["C", 0.1613, 0.1655, 0.0126], ["C", 0.3321, 0.4985, 0.0121], ["C", 0.5, 0.833, 0.0125], ["C", 0.4982, 0.3341, 0.0133], ["C", 0.6673, 0.6659, 0.0127], ["C", 0.8307, 0.9987, 0.012], ["C", 0.6662, 0.167, 0.0134], ["C", 0.8331, 0.5004, 0.0133], ["C", 1.0, 0.8328, 0.0123], ["C", 0.9969, 0.3336, 0.0122], ["Si", 0.1671, 0.6676, 0.0514], ["Si", 0.3329, 0.9999, 0.0512], ["Si", 0.1657, 0.1665, 0.0512], ["Si", 0.3331, 0.4994, 0.0511], ["Si", 0.5003, 0.8336, 0.0512], ["Si", 0.4994, 0.3335, 0.0517], ["Si", 0.6669, 0.6667, 0.0514], ["Si", 0.8329, 0.9998, 0.0509], ["Si", 0.6668, 0.1664, 0.0516], ["Si", 0.8336, 0.5003, 0.0517], ["Si", 0.0003, 0.8335, 0.0511], ["Si", 0.9999, 0.3331, 0.0511], ["C", 0.1667, 0.5, 0.0644], ["C", 0.3333, 0.8333, 0.0644], ["C", 0.1667, 1.0, 0.0644], ["C", 0.3333, 0.3333, 0.0644], ["C", 0.5, 0.6667, 0.0644], ["C", 0.5, 0.1667, 0.0644], ["C", 0.6667, 0.5, 0.0644], ["C", 0.8333, 0.8333, 0.0644], ["C", 0.6667, 1.0, 0.0644], ["C", 0.8333, 0.3333, 0.0644], ["C", 0.0, 0.6667, 0.0644], ["C", 0.0, 0.1667, 0.0644], ["Si", 0.1667, 0.5, 0.1031], ["Si", 0.3333, 0.8333, 0.1031], ["Si", 0.1667, 1.0, 0.1031], ["Si", 0.3333, 0.3333, 0.1031], ["Si", 0.5, 0.6667, 0.1031], ["Si", 0.5, 0.1667, 0.1031], ["Si", 0.6667, 0.5, 0.1031], ["Si", 0.8333, 0.8333, 0.1031], ["Si", 0.6667, 1.0, 0.1031], ["Si", 0.8333, 0.3333, 0.1031], ["Si", 0.0, 0.6667, 0.1031], ["Si", 0.0, 0.1667, 0.1031], ["C", 0.1667, 0.6667, 0.1161], ["C", 0.3333, 0.0, 0.1161], ["C", 0.1667, 0.1667, 0.1161], ["C", 0.3333, 0.5, 0.1161], ["C", 0.5, 0.8333, 0.1161], ["C", 0.5, 0.3333, 0.1161], ["C", 0.6667, 0.6667, 0.1161], ["C", 0.8333, 0.0, 0.1161], ["C", 0.6667, 0.1667, 0.1161], ["C", 0.8333, 0.5, 0.1161], ["C", 0.0, 0.8333, 0.1161], ["C", 0.0, 0.3333, 0.1161], ["Si", 0.1667, 0.6667, 0.1547], ["Si", 0.3333, 0.0, 0.1547], ["Si", 0.1667, 0.1667, 0.1547], ["Si", 0.3333, 0.5, 0.1547], ["Si", 0.5, 0.8333, 0.1547], ["Si", 0.5, 0.3333, 0.1547], ["Si", 0.6667, 0.6667, 0.1547], ["Si", 0.8333, 0.0, 0.1547], ["Si", 0.6667, 0.1667, 0.1547], ["Si", 0.8333, 0.5, 0.1547], ["Si", 0.0, 0.8333, 0.1547], ["Si", 0.0, 0.3333, 0.1547], ["C", 1.0, 0.5, 0.1675], ["C", 0.1667, 0.8333, 0.1675], ["C", 0.0, 0.0, 0.1675], ["C", 0.1667, 0.3333, 0.1675], ["C", 0.3333, 0.6667, 0.1675], ["C", 0.3333, 0.1667, 0.1675], ["C", 0.5, 0.5, 0.1675], ["C", 0.6667, 0.8333, 0.1675], ["C", 0.5, 1.0, 0.1675], ["C", 0.6667, 0.3333, 0.1675], ["C", 0.8333, 0.6667, 0.1675], ["C", 0.8333, 0.1667, 0.1675], ["Si", 1.0, 0.5, 0.2063], ["Si", 0.1667, 0.8333, 0.2063], ["Si", 0.0, 0.0, 0.2063], ["Si", 0.1667, 0.3333, 0.2063], ["Si", 0.3333, 0.6667, 0.2063], ["Si", 0.3333, 0.1667, 0.2063], ["Si", 0.5, 0.5, 0.2063], ["Si", 0.6667, 0.8333, 0.2063], ["Si", 0.5, 1.0, 0.2063], ["Si", 0.6667, 0.3333, 0.2063], ["Si", 0.8333, 0.6667, 0.2063], ["Si", 0.8333, 0.1667, 0.2063], ["C", 0.1667, 0.6667, 0.2192], ["C", 0.3333, 0.0, 0.2192], ["C", 0.1667, 0.1667, 0.2192], ["C", 0.3333, 0.5, 0.2192], ["C", 0.5, 0.8333, 0.2192], ["C", 0.5, 0.3333, 0.2192], ["C", 0.6667, 0.6667, 0.2192], ["C", 0.8333, 0.0, 0.2192], ["C", 0.6667, 0.1667, 0.2192], ["C", 0.8333, 0.5, 0.2192], ["C", 0.0, 0.8333, 0.2192], ["C", 0.0, 0.3333, 0.2192], ["H", 0.1667, 0.6667, 0.2411], ["H", 0.3333, 0.0, 0.2411], ["H", 0.1667, 0.1667, 0.2411], ["H", 0.3333, 0.5, 0.2411], ["H", 0.5, 0.8333, 0.2411], ["H", 0.5, 0.3333, 0.2411], ["H", 0.6667, 0.6667, 0.2411], ["H", 0.8333, 0.0, 0.2411], ["H", 0.6667, 0.1667, 0.2411], ["H", 0.8333, 0.5, 0.2411], ["H", 0.0, 0.8333, 0.2411], ["H", 0.0, 0.3333, 0.2411], ["Zn", 0.9126, 0.738, 0.8794], ["N", 0.1518, 0.3311, 0.9628], ["O", 0.9412, 0.0195, 0.6568], ["Zn", 0.8383, 0.3623, 0.9513], ["Zn", 0.4939, 0.3309, 0.6146], ["N", 0.0028, 0.998, 0.5986], ["O", 0.9521, 0.623, 0.9069], ["Sc", 0.6857, 0.182, 0.6216], ["N", 0.0439, 0.455, 0.8059], ["Zn", 0.5689, 0.0124, 0.7825], ["O", 0.7497, 0.318, 0.8558], ["Zn", 0.8149, 0.953, 0.7757], ["Sc", 0.5438, 0.538, 0.88], ["O", 0.5536, 0.8971, 0.9126], ["O", 0.7021, 0.035, 0.6475], ["N", 0.8407, 0.1689, 0.5978], ["Sc", 0.4186, 0.4691, 0.7366], ["O", 0.7359, 0.8141, 0.8051], ["O", 0.6349, 0.9089, 0.7583], ["Zn", 0.0933, 0.2437, 0.741], ["N", 0.1801, 0.8337, 0.5979], ["Zn", 0.0938, 0.3185, 0.8114], ["Zn", 0.997, 0.3406, 0.614], ["Zn", 0.3598, 0.7084, 0.6764], ["O", 0.6659, 0.8342, 0.5974], ["O", 0.3614, 0.269, 0.7514], ["Zn", 0.4915, 0.828, 0.95], ["N", 0.4804, 0.4907, 0.5965], ["Sc", 0.6705, 0.3516, 0.6715], ["Zn", 0.4553, 0.7274, 0.8928], ["O", 0.602, 0.4639, 0.6464], ["O", 0.8249, 0.3895, 0.6413], ["Zn", 0.5974, 0.824, 0.8291], ["N", 0.5038, 0.004, 0.9645], ["O", 0.8025, 0.7943, 0.907], ["O", 0.5118, 0.0091, 0.5963], ["Sc", 0.6975, 0.6764, 0.9409], ["Zn", 0.9774, 0.25, 0.9327], ["Sc", 0.6971, 0.2216, 0.7247], ["Zn", 0.6557, 0.7717, 0.7276], ["Sc", 0.5109, 0.329, 0.9438], ["O", 0.8357, 0.6638, 0.9659], ["O", 0.818, 0.5437, 0.691], ["N", 0.1633, 0.9064, 0.8042], ["Zn", 0.49, 0.8155, 0.618], ["Sc", 0.4664, 0.888, 0.7329], ["N", 0.0373, 0.7765, 0.6565], ["Zn", 0.2354, 0.3439, 0.8963], ["Zn", 0.1849, 0.8635, 0.6838], ["O", 0.2271, 0.2907, 0.6482], ["Sc", 0.8235, 0.082, 0.6842], ["N", 0.1587, 0.588, 0.6914], ["N", 0.3369, 0.1576, 0.5986], ["O", 0.1184, 0.4846, 0.641], ["N", 0.327, 0.1742, 0.965], ["Zn", 0.4138, 0.2023, 0.8873], ["Zn", 0.1314, 0.1343, 0.6757], ["Zn", 0.1562, 0.1557, 0.9481], ["Sc", 0.1685, 0.4054, 0.6785], ["Zn", 0.0394, 0.8322, 0.8365], ["N", 0.0048, 0.0646, 0.7611], ["O", 0.0368, 0.2259, 0.7007], ["O", 0.8204, 0.1691, 0.9655], ["Zn", 0.3633, 0.2695, 0.8282], ["N", 0.3358, 0.6615, 0.5964], ["Zn", 0.1232, 0.798, 0.7704], ["N", 0.5316, 0.9662, 0.821], ["Zn", 0.1915, 0.5642, 0.7806], ["N", 0.0841, 0.1703, 0.9111], ["O", 0.9914, 0.9929, 0.9653], ["Zn", 0.1227, 0.0563, 0.7901], ["Zn", 0.4699, 0.4752, 0.6693], ["O", 0.5202, 0.1609, 0.6479], ["Sc", 0.8376, 0.9992, 0.6199], ["O", 0.7283, 0.5587, 0.8637], ["O", 0.6331, 0.4841, 0.9152], ["Zn", 0.9097, 0.8288, 0.6746], ["Zn", 0.0132, 0.6799, 0.9438], ["Sc", 0.8137, 0.5752, 0.7309], ["O", 0.3589, 0.9401, 0.7036], ["O", 0.1635, 0.3352, 0.5938], ["O", 0.385, 0.8555, 0.6479], ["O", 0.3338, 0.663, 0.9663], ["O", 0.2672, 0.7373, 0.759], ["O", 0.8255, 0.8824, 0.7042], ["Zn", 0.718, 0.6572, 0.7827], ["Zn", 0.6542, 0.632, 0.6137], ["O", 0.9938, 0.759, 0.7411], ["Zn", 0.3431, 0.9353, 0.8149], ["O", 0.4409, 0.6225, 0.6517], ["O", 0.3446, 0.4089, 0.6989], ["O", 0.8057, 0.2713, 0.689], ["O", 0.6619, 0.3359, 0.9682], ["Sc", 0.6295, 0.0953, 0.9281], ["N", 0.8236, 0.2843, 0.9155], ["N", 0.3823, 0.5338, 0.9082], ["Zn", 0.8314, 0.5061, 0.6115], ["O", 0.5104, 0.5035, 0.9655], ["O", 0.3843, 0.3292, 0.8671], ["O", 0.8168, 0.402, 0.7477], ["O", 0.6645, 0.3266, 0.5942], ["O", 0.8286, 0.5734, 0.7981], ["Zn", 0.0122, 0.8311, 0.6164], ["O", 0.5566, 0.2705, 0.7066], ["Sc", 0.3711, 0.1289, 0.7237], ["O", 0.6386, 0.0145, 0.7067], ["O", 0.9978, 0.5008, 0.5929], ["O", 0.5286, 0.6932, 0.8588], ["N", 0.5331, 0.2799, 0.8145], ["O", 0.1681, 0.0336, 0.704], ["O", 0.1686, 0.8369, 0.9645], ["O", 0.2238, 0.4485, 0.7506], ["Zn", 0.1704, 0.6611, 0.613], ["Sc", 0.3194, 0.4941, 0.6196], ["Zn", 0.3392, 0.0114, 0.9479], ["Zn", 0.6108, 0.1573, 0.8361], ["Sc", 0.7904, 0.43, 0.8943], ["Sc", 0.3448, 0.9941, 0.6207], ["Zn", 0.5234, 0.012, 0.6732], ["O", 0.0038, 0.5187, 0.967], ["N", 0.8355, 0.6728, 0.5983], ["Sc", 0.9865, 0.5582, 0.6678], ["Zn", 0.9957, 0.9403, 0.7301], ["Zn", 0.3102, 0.4969, 0.9453], ["Zn", 0.2187, 0.601, 0.7274], ["Zn", 0.1704, 0.1672, 0.6137], ["Zn", 0.489, 0.2345, 0.7766], ["O", 0.1716, 0.2064, 0.818], ["N", 0.505, 0.0918, 0.7532], ["O", 0.6574, 0.8108, 0.9655], ["Sc", 0.7257, 0.4534, 0.8307], ["N", 0.6413, 0.5994, 0.7461], ["Zn", 0.9013, 0.4514, 0.7826], ["O", 0.4488, 0.7031, 0.7163], ["N", 0.4675, 0.1442, 0.9168], ["Zn", 0.9391, 0.9837, 0.9073]]}, "definitions": "The barrier for holes is the channel's valence edge less the insulator's, and that for electrons is the insulator's conduction edge less the channel's. By our own rule, the glass's valence edge passes over one filled level for every 20 anions, which in oxides usually puts it 0.2 to 0.7 eV under the highest, and with nitrogen can put it further. Its conduction edge passes over up to as many empty levels that are spread over fewer than ten atoms.", "run_times": ["r²SCAN and HSE06 on the channel's crystal (8 atoms): 8 s on 16 vCPUs (Intel Xeon).", "melt, quench and vibrations of the glass with PET-MAD, 6 runs (134 atoms): 1,525 to 3,620 s each on 4 vCPUs (AMD EPYC, Intel Xeon).", "r²SCAN relaxation of the glass in the DFT code, 6 runs (134 atoms): 184 to 1,358 s each on 16 vCPUs (Intel Xeon).", "levels of the glass in the DFT code, once with HSE06 and twice with dielectric-dependent PBE0, 6 runs (134 atoms): 688 to 2,129 s each on 16 vCPUs (Intel Xeon).", "melt and quench of the insulator on the channel with PET-MAD, 10 runs (304 atoms): 713 to 1,803 s each on 16 vCPUs (AMD EPYC, Intel Xeon).", "r²SCAN relaxation of the stack in the DFT code, 10 runs (400 atoms): 413 to 1,052 s each on 16 vCPUs (AMD EPYC, Intel Xeon)."]}